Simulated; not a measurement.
{"formula": "K2SeBr2F4", "space_group": "I4/mmm", "property": "relaxed structure and formation energy", "method": {"name": "r²SCAN", "program": "dft", "known_error": "On oxides and halides in our tests, it missed measured formation enthalpies by 0.07 eV per atom and volumes by 1% on average. Its competing phases and elements may have used any of our builds. Put on one zero, their energies agreed within 0.13 meV per atom in nine of ten, but about one magnetic run in fifty ended in another state."}, "notes": ["A learned potential took the relaxation's first steps, and DFT finished it. No distortion of lower symmetry was looked for, except any that an order of spins or orbitals brings, so the crystal may be unstable against one.", "The hull is built from a list of measured and predicted phases of these elements, in the same method. Most of those were relaxed by a learned potential and then loosely by DFT, which in a few left the potential's cell as it was.", "The formation energy is relative to bcc K, trigonal Se, solid Br₂ and F₂ molecules.", "Our list of phases has no other structure of this formula, so none was compared.", "The gap of a halide in r²SCAN is typically 25 to 35% too narrow, by our tests."], "values": {"formation_energy_eV_per_atom": -1.867, "energy_above_hull_meV_per_atom": 86, "cohesive_energy_eV_per_atom": 3.02, "band_gap_eV": 2.1, "gap_is_direct": false, "least_direct_gap_eV": 2.13, "density_g_per_cm3": 3.34, "volume_Å3_per_atom": 21.71, "magnetic_order": "none", "dimensions_of_bonding": 3, "is_polar": false, "nearest_neighbours_Å": {"Se–F": 1.93, "Se–Br": 2.6, "K–F": 3.25}, "neighbours": {"K": "8 F at 3.25 Å and 4 Br at 3.38 Å [distorted KF₈Br₄ cuboctahedron]", "Se": "4 F at 1.93 Å and 2 Br at 2.60 Å [SeF₄Br₂ octahedron]", "Br": "1 Se at 2.60 Å and 4 K at 3.38 Å", "F": "1 Se at 1.93 Å and 4 K at 3.25 Å"}, "lowest_mixture_of_other_formulas": [{"formula": "KSeF5", "space_group": "Pnma", "share_of_atoms": 0.622, "formation_energy_eV_per_atom": -2.245, "structure_is_by_analogy": true}, {"formula": "K2SeBr6", "space_group": "P2_1/c", "share_of_atoms": 0.2, "formation_energy_eV_per_atom": -1.013, "structure_is_by_analogy": true}, {"formula": "KBr", "space_group": "Fm-3m", "share_of_atoms": 0.178, "formation_energy_eV_per_atom": -1.988, "structure_is_from": "the Materials Project"}], "energy_above_that_mixture_meV_per_atom": 86}, "structure": {"cell": {"a": 6.703, "c": 8.699}, "sites": [["K", "4d", 0, 0.5, 0.25], ["Se", "2a", 0, 0, 0], ["Br", "4e", 0, 0, 0.2988], ["F", "8h", 0.2036, 0.2036, 0]], "relaxed_in": "r²SCAN", "before_relaxation": {"source": "a calculated one from the Alexandria database", "space_group": "I4/mmm", "cell": {"a": 6.822, "c": 8.93}, "sites": [["K", "4d", 0, 0.5, 0.25], ["Se", "2a", 0, 0, 0], ["Br", "4e", 0, 0, 0.2929], ["F", "8h", 0.2026, 0.2026, 0]]}}, "notes_on_the_results": {"notes": ["No moments survive from a start with parallel spins.", "The band gap is indirect, from a point near k = (0, 0, 0.57) to the zone-boundary point k = (0.5, 0, 0.5). The least direct gap lies at the zone-boundary point k = (0.5, 0, 0.5). Here k is in the reciprocal axes of the conventional cell."]}, "run_times": {"relaxation_and_ground_state": ["The learned potential PET-MAD, first guess at the structure, which DFT may not use (9 atoms): 17 s on 4 vCPUs (AMD EPYC).", "r²SCAN single point, 2 runs (9 atoms): 7 s (192 k-points) and 11 s (75 k-points, spin-polarised) on 4 vCPUs (Intel Xeon).", "r²SCAN relaxation (9 atoms, 75 k-points, 6 steps): 10 s on 4 vCPUs (Intel Xeon).", "r²SCAN single point with band energies, 4 runs (9 atoms, 75 k-points): from 6 s (bands at 15 k-points) to 13 s (bands at 61 k-points) on 4 vCPUs (Intel Xeon), summing to 37 s.", "Together these used 5.5 vCPU-minutes."]}}